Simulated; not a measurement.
{"formula": "AuGaS2", "space_group": "Fdd2", "property": "relaxed structure and formation energy", "method": {"name": "r²SCAN", "program": "our DFT code", "known_error": "On compounds other than oxides and halides in our tests, it missed measured formation enthalpies by 0.06 eV per atom and volumes by 1.6% on average. Its competing phases and elements may have used any of our builds. Put on one zero, their energies agreed within 0.13 meV per atom in nine of ten, but about one magnetic run in fifty ended in another state."}, "notes": ["A learned potential took the relaxation's first steps, and DFT finished it. No distortion of lower symmetry was looked for, except any that an order of spins or orbitals brings, so the crystal may be unstable against one.", "The values with spin–orbit coupling rest on a further run, with no atom moved. All the others leave it out. In our tests on six compounds, our DFT code and VASP differed by 0.01 eV per atom on average in the coupling's effect on the formation energy.", "The hull is built from a list of measured and predicted phases of these elements, in the same method. Most of those were relaxed by a learned potential and then loosely by DFT, which in a few left the potential's cell as it was.", "In our tests the cohesive energies of 22 transition metals missed by 0.4 eV per atom on average, and a compound carries its elements' errors in proportion.", "The formation energy is relative to fcc Au, α-Ga and orthorhombic S₈.", "The gap in r²SCAN is typically 20 to 30% too narrow, by our tests."], "values": {"formation_energy_eV_per_atom": -0.47, "energy_above_hull_meV_per_atom": 81, "cohesive_energy_eV_per_atom": 3.51, "band_gap_eV": 1.98, "gap_is_direct": false, "least_direct_gap_eV": 2.37, "density_g_per_cm3": 6.23, "volume_Å3_per_atom": 22.05, "magnetic_order": "none", "formation_energy_with_spin_orbit_eV_per_atom": -0.458, "band_gap_with_spin_orbit_eV": 1.91, "least_direct_gap_with_spin_orbit_eV": 2.33, "dimensions_of_bonding": 3, "is_polar": true, "nearest_neighbours_Å": {"Ga–S": 2.28, "Au–S": 2.32}, "neighbours": {"Au": "4 S (2 at 2.32 and 2 at 3.04 Å, the nearest two 151° apart) [AuS₄, with angles of 89, 97, 104 and 151°]", "Ga": "4 S (2 at 2.28 and 2 at 2.33 Å) [GaS₄ tetrahedron, angles 95 to 119°]", "S": "2 Ga at 2.28 and 2.33 Å and 2 Au at 2.32 and 3.04 Å"}, "shortest_distances_of_other_pairs_Å": {"Au–Ga": 3.33, "Au–Au": 3.95, "Ga–Ga": 3.95}, "lowest_mixture_of_other_formulas": [{"formula": "Ga2S3", "space_group": "Cc", "share_of_atoms": 0.625, "formation_energy_eV_per_atom": -0.813, "structure_is_from": "the Materials Project"}, {"formula": "Au2S", "space_group": "Pn-3m", "share_of_atoms": 0.375, "formation_energy_eV_per_atom": -0.112, "structure_is_from": "the Materials Project"}], "energy_above_that_mixture_meV_per_atom": 81}, "structure": {"cell": {"a": 7.906, "b": 8.133, "c": 10.974}, "sites": [["Au", "8a", 0, 0, 0], ["Ga", "8a", 0, 0, 0.4089], ["S", "16b", 0.0335, 0.2607, 0.8029]], "relaxed_in": "r²SCAN", "before_relaxation": {"source": "a guess, made by putting other elements into another crystal's structure, and relaxing or resizing it with learned potentials", "space_group": "Fdd2", "cell": {"a": 7.999, "b": 8.064, "c": 10.806}, "sites": [["Au", "8a", 0, 0, 0], ["Ga", "8a", 0, 0, 0.4207], ["S", "16b", 0.0302, 0.2592, 0.8115]]}}, "notes_on_the_results": {"notes": ["Through its 4 S, Au shares corners with 4 Au (Au–S–Au 94°) and 8 Ga. Through its 4 S, Ga shares corners with 8 Au and 4 Ga (Ga–S–Ga 118°).", "Another structure of this formula, one built by analogy with a form of AgGaS₂, in space group Cc, lies 46 meV per atom below the crystal. That structure has a formation energy of −0.516 eV per atom and 22.0 Å³ per atom, and is listed with 8 atoms in its primitive cell. On its own mesh of k-points, that structure's gap is 1.8 eV in r²SCAN.", "The relaxed crystal is itself among the listed phases, one built by analogy with a form of AgGaS₂.", "No moments survive from a start with parallel spins.", "The band gap is indirect, from a point near k = (0.44, 0.75, 0) to Γ. The least direct gap lies at Γ. Here k is in the reciprocal axes of the conventional cell."]}, "run_times": {"relaxation_and_ground_state": ["The learned potential PET-MAD, first guess at the structure, which DFT may not use (8 atoms): 10 s on 4 vCPUs (Intel Xeon).", "Our DFT code, r²SCAN single point, 3 runs (8 atoms): from 7 s (32 k-points) to 11 s (245 k-points) on 4 vCPUs (Intel Xeon), summing to 29 s.", "Our DFT code, r²SCAN relaxation (8 atoms, 4×4×4 k-mesh, 8 steps): 12 s on 4 vCPUs (Intel Xeon).", "Our DFT code, r²SCAN single point with band energies, 3 runs (8 atoms, 4×4×4 k-mesh): from 9 s (bands at 15 k-points) to 15 s (bands at 24 k-points) on 4 vCPUs, summing to 37 s.", "Our DFT code, r²SCAN+SOC single point with band energies (8 atoms, 32 k-points, bands at 11 k-points): 19 s on 4 vCPUs (Intel Xeon).", "Together these used 7.1 vCPU-minutes."]}}